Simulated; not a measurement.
{"formula": "Yb2NpO6", "space_group": "P4_2/mnm", "property": "band gap", "method": {"name": "HSE06, without phonons or spin–orbit coupling", "program": "dft", "known_error": "In our tests HSE06 gave no result for about one crystal in 500."}, "notes": ["The remaining notes are on the crystal's structure and ground state.", "r²SCAN binds trivalent Yb too weakly, by about 0.6 eV for each Yb atom beyond its usual error, and divalent YbCl₂ by 0.4, in our tests against measurement. It also puts Yb's filled 4f levels too high, which narrows the gap of a compound of divalent Yb or closes it.", "A partly filled 5f shell has several states in r²SCAN, and a calculation can end in one that is up to 0.1 eV per atom above the lowest, with another gap and another ranking of the magnetic orders.", "The ground state's moments on neptunium are the spins alone, without the orbital moments that spin–orbit coupling brings. The real moments on neptunium, and their order, may be quite different, or they may vanish.", "r²SCAN puts the filled 5f levels of neptunium too high and the empty ones too low, so the real gap may be much wider than r²SCAN's, as it was by 1.5 to 2 eV in our tests of three dioxides.", "r²SCAN can choose the wrong magnetic order, or give one to a crystal that really has none."], "structure": {"cell": {"a": 4.999, "c": 10.181}, "sites": [["Yb", "4e", 0, 0, 0.3341], ["Np", "2a", 0, 0, 0], ["O", "4f", 0.2951, 0.2951, 0], ["O", "8j", 0.3144, 0.3144, 0.3431]], "relaxed_in": "r²SCAN", "starting_structure": "a guess, made by putting other elements into another crystal's structure, and relaxing or resizing it with learned potentials"}, "values": {"band_gap_eV": null}, "ground_state": {"method": "r²SCAN", "program": "dft", "energy_above_hull_meV_per_atom": 0, "band_gap_eV": 0.72, "magnetic_order": "antiferromagnetic"}, "notes_on_the_results": {"notes": ["HSE06 gave no result. The electrons did not reach self-consistency."]}, "run_times": {"this_property": ["HSE06 single point with band energies, with its SCF unconverged, 8 runs (36 atoms, 18 k-points, bands at 7 k-points, spin-polarised): 4.2 to 10 min each on 32 vCPUs (Intel Xeon), summing to 57 min.", "PBEsol+U single point, 3 runs (36 atoms, 4 k-points, spin-polarised): 3.6 to 12 min each on 4 vCPUs (Intel Xeon), summing to 27 min.", "PBEsol+U single point, 3 runs (36 atoms, 4 k-points, spin-polarised): 8.0 to 13 min each on 16 vCPUs (Intel Xeon), summing to 33 min.", "PBEsol+U search for the lowest filling of the orbitals (36 atoms, 4 k-points, spin-polarised, light settings): 14 min on 4 vCPUs (Intel Xeon).", "PBEsol+U single point, with its SCF unconverged (36 atoms, 4 k-points, spin-polarised): 4.4 min on 4 vCPUs (Intel Xeon).", "PBEsol+U single point, with its SCF unconverged (36 atoms, 4 k-points, spin-polarised): 3.9 min on 16 vCPUs (Intel Xeon).", "Together these used 43 vCPU-hours."]}}